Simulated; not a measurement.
{"formula": "Na2MgSiO4", "space_group": "Pc", "property": "spin–orbit splittings at the band edges", "method": {"name": "r²SCAN with spin–orbit coupling", "program": "dft", "known_error": "In our tests on 11 semiconductors with no atom heavier than tellurium, r²SCAN's split-off energies were typically 5% under the measured ones (in Carrier and Wei, arXiv:cond-mat/0403409), while its gaps are usually too narrow, and its spin splittings have had only one test against measurement (Sakano et al., arXiv:1205.3005)."}, "notes": ["The bands, and so the gap, were made self-consistent with spin–orbit coupling, with no atom moved.", "Coordinates of k are in the reciprocal axes of the conventional cell.", "The remaining notes are on the crystal's structure and ground state.", "The gap in r²SCAN is typically 20 to 30% too narrow, by our tests."], "values": {"r²SCAN_gap_without_the_coupling_eV": 4.56, "r²SCAN_gap_with_the_coupling_eV": 4.56, "valence_top_at": "zone-boundary point k = (0.5, 0, 0)", "conduction_bottom_at": "Γ", "valence_spin_splitting_meV": 0, "valence_spin_splitting_coefficient_α_eV_Å": "under 0.05", "conduction_spin_splitting_meV": 0, "conduction_spin_splitting_coefficient_α_eV_Å": "under 0.05"}, "structure": {"cell": {"a": 5.246, "b": 5.491, "c": 8.725, "beta": 126.8}, "sites": [["Na", "2a", 0, 0.1702, 0], ["Na", "2a", 0.2516, 0.3161, 0.7553], ["Mg", "2a", 0.735, 0.3147, 0.2494], ["Si", "2a", 0.483, 0.1864, 0.502], ["O", "2a", 0.1458, 0.2122, 0.4729], ["O", "2a", 0.4328, 0.2893, 0.3095], ["O", "2a", 0.5873, 0.1016, 0.0321], ["O", "2a", 0.7544, 0.3436, 0.6928]], "relaxed_in": "r²SCAN", "starting_structure": "a measured one from the Crystallography Open Database"}, "ground_state": {"method": "r²SCAN", "program": "dft", "energy_above_hull_meV_per_atom": 0, "magnetic_order": "none"}, "notes_on_the_results": {"notes": ["Without the coupling, neither edge is a threefold level that lies clear of the other bands, so no split-off energy is given.", "Spins at the valence edge: the band's two branches lie within 1 meV of each other. Near the zone-boundary point k = (0.5, 0, 0) they have no splitting that is linear in k, or one with a coefficient under 0.05 eV Å. The fit gives about 0.008, which is too small to be resolved here.", "Spins at the conduction edge: the band's two branches lie within 1 meV of each other. Near Γ they have no splitting that is linear in k, or one with a coefficient under 0.05 eV Å."]}, "run_times": {"this_property": ["r²SCAN+SOC single point with band energies (16 atoms, 54 k-points, with a search for the band edges over many further k-points): 33 s on 16 vCPUs (AMD EPYC)."]}}